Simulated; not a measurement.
{"formula": "Mo3Te4Se2", "space_group": "P3m1", "property": "Raman spectrum", "method": {"name": "harmonic modes at Γ, from force constants by displacements in r²SCAN+rVV10, and Born charges and Raman tensors by perturbation theory in r²SCAN, with Placzek's formula for a powder's areas at 532 nm and 300 K, off resonance", "program": "The DFT code, with our own scripts for the modes, their symmetries and their areas", "known_error": "In our tests on 40 insulators, half of 110 measured Raman lines were met within 1.4%, and nine in ten within 7%."}, "notes": ["Strongest means of largest area. Widths aren't calculated, and a narrow line may stand taller.", "Only a few kinds of bond are examined in naming a mode's motion, so it may also stretch others.", "Polar modes are given at their transverse frequencies, with only the Raman area that is scattered within about 15 cm⁻¹ of those. Their longitudinal and oblique waves scatter at other frequencies, and are left out of the lines, the total and the shares.", "Stability away from Γ wasn't calculated.", "The values leave out spin–orbit coupling."], "caution": "Some of these results are doubtful; see the notes after them.", "structure": {"cell": {"a": 3.457, "c": 21.417}, "sites": [["Mo", "1a", 0, 0, 0], ["Mo", "1a", 0, 0, 0.3479], ["Mo", "1b", "1/3", "2/3", 0.6648], ["Te", "1a", 0, 0, 0.5795], ["Te", "1a", 0, 0, 0.7501], ["Te", "1b", "1/3", "2/3", 0.0853], ["Te", "1b", "1/3", "2/3", 0.9147], ["Se", "1b", "1/3", "2/3", 0.2728], ["Se", "1b", "1/3", "2/3", 0.4232]], "relaxed_in": "r²SCAN+rVV10", "starting_structure": "a calculated one from the Alexandria database"}, "values": {"lines_allowed_by_symmetry": 16, "strongest_line_cm-1": null, "strongest_line_percent_of_area": null, "strongest_line_efficiency_1e-9_per_cm_per_sr": null, "total_efficiency_1e-9_per_cm_per_sr": null, "lines": [{"frequency_cm-1": 6, "symmetry": "E", "area_percent_of_strongest": null, "kinetic_energy_and_motion": "Se 34%, Mo 33%, Te 33%"}, {"frequency_cm-1": 21, "symmetry": "E", "area_percent_of_strongest": null, "kinetic_energy_and_motion": "Te 59%, Mo 29%"}, {"frequency_cm-1": 29, "symmetry": "A1", "area_percent_of_strongest": null, "kinetic_energy_and_motion": "Te 60%, Mo 29%"}, {"frequency_cm-1": 34, "symmetry": "A1", "area_percent_of_strongest": null, "kinetic_energy_and_motion": "Se 35%, Mo 33%, Te 32%"}, {"frequency_cm-1": 120, "symmetry": "E", "area_percent_of_strongest": null, "kinetic_energy_and_motion": "Te 100%"}, {"frequency_cm-1": 121, "symmetry": "E", "area_percent_of_strongest": null, "kinetic_energy_and_motion": "Te 100%"}, {"frequency_cm-1": 160, "symmetry": "E", "area_percent_of_strongest": null, "kinetic_energy_and_motion": "Se 100%"}, {"frequency_cm-1": 175, "symmetry": "A1", "area_percent_of_strongest": null, "kinetic_energy_and_motion": "Te 100%"}, {"frequency_cm-1": 177, "symmetry": "A1", "area_percent_of_strongest": null, "kinetic_energy_and_motion": "Te 100%"}, {"frequency_cm-1": 241, "symmetry": "A1", "area_percent_of_strongest": null, "kinetic_energy_and_motion": "Se 100%; stretches Mo–Se"}, {"frequency_cm-1": 241, "symmetry": "E", "area_percent_of_strongest": null, "kinetic_energy_and_motion": "Mo 73%, Te 27%; stretches Mo–Te"}, {"frequency_cm-1": 241, "symmetry": "E", "area_percent_of_strongest": null, "kinetic_energy_and_motion": "Mo 73%, Te 27%; stretches Mo–Te"}, {"frequency_cm-1": 268, "symmetry": "E", "area_percent_of_strongest": null, "kinetic_energy_and_motion": "Mo 62%, Se 38%; stretches Mo–Se"}, {"frequency_cm-1": 294, "symmetry": "A1", "area_percent_of_strongest": null, "kinetic_energy_and_motion": "Mo 73%, Te 27%; stretches Mo–Te"}, {"frequency_cm-1": 296, "symmetry": "A1", "area_percent_of_strongest": null, "kinetic_energy_and_motion": "Mo 73%, Te 27%; stretches Mo–Te"}, {"frequency_cm-1": 337, "symmetry": "A1", "area_percent_of_strongest": null, "kinetic_energy_and_motion": "Mo 62%, Se 38%; stretches Mo–Se"}], "optical_modes_by_where_symmetry_allows_them": {"Raman and infrared": "8A1 + 8E"}, "mean_electronic_permittivity": 14.18}, "ground_state": {"method": "r²SCAN+rVV10", "program": "dft", "energy_above_hull_meV_per_atom": 38, "magnetic_order": "none"}, "notes_on_the_results": {"notes": ["In r²SCAN+rVV10 the least direct gap is only 0.38 eV, under our limit of 0.7 eV, below which a response of third order depends strongly on the gap, and may not be converged. So the lines' areas are unsettled, and nothing that rests on them counts as a value.", "Its lines under 50 cm⁻¹ aren't counted among the strongest, in the shares or in the efficiencies. They lie close to the laser's own line, and their areas go nearly as the inverse square of an unsure frequency. As calculated, and in percent of the strongest line above 50 cm⁻¹, those areas are 24 at 6, 7 at 21, 8 at 29 and 3 at 34 cm⁻¹.", "By the unsettled areas, the line of largest area above 50 cm⁻¹, at 177 cm⁻¹ and of symmetry A1, has an efficiency of 8407 × 10⁻⁹ per cm and steradian, and 80% of the area of all the transverse lines above 50 cm⁻¹. Together, they have 10526 × 10⁻⁹ per cm and steradian.", "In the vibration at 177 cm⁻¹, with the largest move of an atom taken as 0.1 Å, the first-order changes of length include +0.05 to +0.07 Å for Mo–Te (2.71 Å long).", "For the three strongest lines above 50 cm⁻¹ by the unsettled areas, the sites with at least 15% of the kinetic energy are: Te2 (31%), Te1 (30%), Te4 (20%) and Te3 (19%) in the A1 line at 177 cm⁻¹; Se2 (51%) and Se1 (49%) in the A1 line at 241 cm⁻¹; Mo2 (62%), Se1 (19%) and Se2 (19%) in the E line at 268 cm⁻¹. An element's sites are numbered in the structure's order.", "With a least direct gap of only 0.38 eV in r²SCAN+rVV10, the Raman strengths are rough, and in our test a gap of 1.2 eV gave ZnO the wrong strongest line. They grow fast as a gap narrows, so any error in the gap shows in them, and a laser of 2.33 eV that is near the real gap, or above it, gives other strengths, by resonance.", "The lowest frequency is too near zero to tell whether the crystal would distort, since for such a vibration a real one under 20 cm⁻¹ can't be told from an imaginary one.", "The remaining notes are on the crystal's structure and ground state.", "In a separate calculation of its elastic constants at 0 K, a strain lowered the structure's energy, so it came out mechanically unstable. These values are for it undistorted.", "In r²SCAN+rVV10, a gap as narrow as this crystal's is often half the real one, or less."]}, "run_times": {"this_property": ["r²SCAN+rVV10 finite-difference Γ-point phonons with their ground state (9 atoms, 225 k-points): 3.5 min on 16 vCPUs (Intel Xeon).", "r²SCAN DFPT permittivity and Born charges with their ground state (9 atoms, 225 k-points, further k-points of its own for the field's response): 86 s on 16 vCPUs (AMD EPYC).", "r²SCAN DFPT Raman tensors and χ⁽²⁾ with their ground state (9 atoms, 98 k-points, 675-point k-mesh for the density and further k-points of its own for the field's response): 8.2 min on 16 vCPUs (Intel Xeon).", "Together these used 3.5 vCPU-hours."]}}